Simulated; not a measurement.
{"formula": "CaPb2IrO6", "space_group": "P2_1/c", "property": "magnetic ground state among collinear orders", "method": {"name": "r²SCAN", "program": "dft", "known_error": "On oxides and halides that come out as metals without a U in our tests, it told rightly whether a magnet has a net moment or is an antiferromagnet in 25 of 44, and gave moments to 32 of 38 that have no magnetic order. Its competing phases and elements may have used any of our builds. Put on one zero, their energies agreed within 0.13 meV per atom in nine of ten, but about one magnetic run in fifty ended in another state."}, "notes": ["The moments are spins alone, and a site's is that within a sphere whose radius is about 0.4 of its atom's shortest bond. That holds only a third to three quarters of a 4d or 5d ion's spin.", "A label such as O1 counts that element's sites, in the structure's order.", "The values with spin–orbit coupling rest on a further run, with no atom moved and the spins started along c. All the others leave it out.", "Without a U, r²SCAN can turn an insulating oxide or halide with moments into a metal.", "The magnetic orders were compared without spin–orbit coupling, which is strong on Ir, and can change which is lowest.", "r²SCAN can give a metal moments that are too large, or that the real one lacks, and can choose the wrong order."], "caution": "Some of these results are doubtful; see the notes after them.", "structure": {"cell": {"a": 5.917, "b": 5.78, "c": 10.331, "beta": 127.87}, "sites": [["Ca", "2a", 0, 0, 0], ["Pb", "4e", 0.2271, 0.016, 0.7552], ["Ir", "2d", 0.5, 0, 0.5], ["O", "4e", 0.2099, 0.2281, 0.4423], ["O", "4e", 0.221, 0.7574, 0.4374], ["O", "4e", 0.368, 0.0154, 0.2789]], "relaxed_in": "r²SCAN", "starting_structure": "a calculated one from the Open Quantum Materials Database"}, "values": {"magnetic_order": "antiferromagnetic", "kind_of_order_is_decided_in_this_method": true, "net_moment_μB_per_formula_unit": 0.0, "site_moments_μB": {"Ir": [0.93, -0.93], "O1": [0.09, -0.09], "O2": [0.09, -0.09], "O3": [0.23, -0.23]}, "with_spin_orbit": {"sizes_of_spin_moments_μB": {"Ir": 0.84, "O": {"from": 0.07, "to": 0.21}}}, "without_it_on_the_same_k_points": {"sizes_of_spin_moments_μB": {"Ir": 0.93, "O": {"from": 0.09, "to": 0.22}}}, "list_of_orders": [{"order": "the ground state's order (spins opposed in all of the Ir–Ir pairs at 5.70 Å and 2/3 at 5.92 Å)", "energy_meV_per_magnetic_atom": -111}, {"order": "spins opposed in all of the Ir–Ir pairs at 5.70 Å and 1/3 at 5.92 Å", "energy_meV_per_magnetic_atom": -87}, {"order": "spins opposed in half of the Ir–Ir pairs at 5.70 Å and 2/3 at 5.92 Å", "energy_meV_per_magnetic_atom": -83}, {"order": "spins opposed in half of the Ir–Ir pairs at 5.70 Å and 1/3 at 5.92 Å", "energy_meV_per_magnetic_atom": -75}, {"order": "parallel spins", "energy_meV_per_magnetic_atom": 0}]}, "ground_state": {"method": "r²SCAN", "program": "dft", "energy_above_hull_meV_per_atom": 34}, "notes_on_the_results": {"notes": ["By their coarse meshes of k-points, the list's energies can be several meV off.", "Spins are opposed in all of the Ir–Ir pairs at 5.70 Å and in none at 5.78 Å. The spins form alternating (001) layers, 4.1 Å apart.", "This is the lowest state found from 17 collinear starts. The list's distances and energies, per Ir, are from rougher runs with fewer k-points, on one structure close to the final one. With the two compared states relaxed and with the full k-points, this state lies 105 meV per Ir below parallel spins. The list leaves out further states, from −61 up.", "Parallel spins gain 37 meV per Ir over the state without moments, to which they first led, when they are relaxed from the opposed order's symmetrised structure and larger moments. That shifts atoms by up to 0.45 Å, and the gain includes any tilts or other moves that come with it. The comparison of the orders is with that state.", "Spin–orbit coupling takes the ground state's density of states at the Fermi level from 0.04 to 0.07 per eV per atom."]}}